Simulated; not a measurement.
{"formula": "La8Co4In", "space_group": "C2/m", "property": "relaxed structure and formation energy", "method": {"name": "r²SCAN", "program": "dft", "known_error": "On magnetic metals in our tests, it missed measured formation enthalpies by 0.08 eV per atom and volumes by 2% on average. Its competing phases and elements may have used any of our builds. Put on one zero, their energies agreed within 0.13 meV per atom in nine of ten, but about one magnetic run in fifty ended in another state."}, "notes": ["A learned potential took the relaxation's first steps, and DFT finished it. No distortion of lower symmetry was looked for, except any that an order of spins or orbitals brings, so the crystal may be unstable against one.", "The hull is built from a list of measured and predicted phases of these elements, in the same method. Most of those were relaxed by a learned potential and then loosely by DFT, which in a few left the potential's cell as it was.", "In our tests the cohesive energies of 22 transition metals missed by 0.4 eV per atom on average, and a compound carries its elements' errors in proportion.", "The states at the Fermi level are averaged over about 0.1 eV.", "A label such as La1 counts that element's sites, in the structure's order.", "The formation energy is relative to double hcp La, ferromagnetic fcc Co (lower in r²SCAN than its usual form) and tetragonal In.", "Our list of phases has no other structure of this formula, so none was compared.", "r²SCAN puts the magnetic metals Cr, Fe and Co too low in energy beside many of their compounds, so one that has been made can seem unstable, most of all where that element is among its competing phases. In our tests, the formation energies of CoSb, Co₂P, Zr₂Co, HfCo₂, FeGe, FeSi and Cr₃Si lay about 0.1 to 0.2 eV per atom above measured ones, but those of Pt's alloys with Cr or Fe (CrPt₃, FePt, FePt₃ and Fe₃Pt) lay about as far below.", "r²SCAN can give a metal moments that are too large, or that the real one lacks, and can choose the wrong order."], "caution": "Some of these results are doubtful; see the notes after them.", "structure": {"cell": {"a": 16.939, "b": 4.512, "c": 12.201, "beta": 129.18}, "sites": [["La", "4i", 0.0506, 0, 0.6961], ["La", "4i", 0.3201, 0, 0.9577], ["La", "4i", 0.3064, 0, 0.38], ["La", "4i", 0.4006, 0, 0.7241], ["Co", "4i", 0.1763, 0, 0.4721], ["Co", "4i", 0.3683, 0, 0.1958], ["In", "2a", 0, 0, 0]], "relaxed_in": "r²SCAN", "before_relaxation": {"source": "a calculated one from the Alexandria database", "space_group": "C2/m", "cell": {"a": 18.341, "b": 4.102, "c": 13.106, "beta": 131.47}, "sites": [["La", "4i", 0.0472, 0, 0.7013], ["La", "4i", 0.3178, 0, 0.9538], ["La", "4i", 0.3239, 0, 0.3949], ["La", "4i", 0.3849, 0, 0.7182], ["Co", "4i", 0.1765, 0, 0.4626], ["Co", "4i", 0.3303, 0, 0.1792], ["In", "2a", 0, 0, 0]]}}, "values": {"formation_energy_eV_per_atom": -0.061, "energy_above_hull_meV_per_atom": 110, "cohesive_energy_eV_per_atom": 4.12, "band_gap_eV": 0.0, "states_at_fermi_level_per_eV_per_atom": 0.64, "unenhanced_sommerfeld_coefficient_mJ_per_K2_per_mol_of_atoms": 1.51, "density_g_per_cm3": 6.72, "volume_Å3_per_atom": 27.8, "magnetic_order": "ferromagnetic", "kind_of_order_is_decided_in_this_method": false, "net_moment_μB_per_formula_unit": 0.56, "dimensions_of_bonding": 3, "is_polar": false, "nearest_neighbours_Å": {"La–Co": 2.47, "La–In": 3.48}, "neighbours": {"La1": "3 Co (2 at 2.54 and 1 at 3.00 Å, the nearest two 126° apart) and 10 La at 3.55 to 4.11 Å", "La2": "3 Co (1 at 2.47 and 2 at 3.35 Å), 9 La at 3.55 to 4.01 Å and 2 In at 3.56 Å", "La3": "4 Co (2 at 2.79, 1 at 3.02 and 1 at 3.04 Å), 9 La at 3.42 to 4.11 Å and 1 In at 4.25 Å", "La4": "4 Co (2 at 2.93, 1 at 3.02 and 1 at 3.38 Å), 7 La at 3.42 to 3.86 Å and 2 In at 3.48 Å", "Co1": "7 La at 2.79 to 3.04 Å and 2 Co at 3.11 Å", "Co2": "7 La (3 at 2.47 to 2.54 and 4 at 3.02 to 3.38 Å)", "In": "12 La (8 at 3.48 to 3.56 and 4 at 4.25 to 4.30 Å)"}, "lowest_mixture_of_other_formulas": [{"formula": "LaCo", "space_group": "P6_3/mmc", "share_of_atoms": 0.479, "formation_energy_eV_per_atom": -0.07, "structure_is_from": "our own calculations"}, {"formula": "La8CoIn3", "space_group": "P6_3mc", "share_of_atoms": 0.308, "formation_energy_eV_per_atom": -0.41, "structure_is_by_analogy": true}, {"formula": "La4Co", "space_group": "I4_1/amd", "share_of_atoms": 0.214, "formation_energy_eV_per_atom": -0.05, "structure_is_from": "Alexandria"}], "energy_above_that_mixture_meV_per_atom": 110}, "notes_on_the_results": {"notes": ["The crystal's relaxation moved far from the starting structure.", "The magnetic order is undecided, since the lowest states are too close to rank with confidence."]}, "run_times": {"relaxation_and_ground_state": ["The learned potential PET-OMat, first guess at the structure, which DFT may not use (13 atoms): 7 s on 4 vCPUs (Intel Xeon).", "r²SCAN single point (13 atoms, 24 k-points, spin-polarised): 75 s on 4 vCPUs (Intel Xeon).", "r²SCAN single point, 24 runs: from 8 s (13 atoms, 135 k-points, light settings) to 3.2 min (52 atoms, 48 k-points, spin-polarised, light settings) on 16 vCPUs, summing to 27 min.", "r²SCAN relaxation, 2 runs (13 atoms, spin-polarised): 48 s (120 k-points, 5 steps) and 5.8 min (96 k-points, 14 steps) on 16 vCPUs.", "r²SCAN single point, 3 runs (spin-polarised, light settings): from 2.1 min to 3.6 min (both of those: 13 atoms, 135 k-points) on 16 vCPUs, summing to 8.3 min.", "r²SCAN single point with band energies (13 atoms, 300 k-points, bands at 182 k-points, spin-polarised): 69 s on 16 vCPUs (AMD EPYC).", "Together these used 12 vCPU-hours."]}}